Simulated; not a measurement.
{"film": "amorphous In–Ga–Zn oxide (In:Ga:Zn = 2:1:2)", "defect": "one or two trapped holes", "series": "Trapped holes in amorphous In–Ga–Zn oxide (In:Ga:Zn = 2:1:2), from site to site", "method": "Plane-wave PAW DFT in our DFT code, at the one k-point (¼, ¼, ¼) and at the film's own fixed lattice. r²SCAN found the structures, with the middle of a smooth cutoff at 330 eV in the searches and then at 540 eV. HSE06, DD-PBE0 and HISS are single points at those structures, at 510 eV. DD-PBE0 has 1/ε∞ = 0.265 of exact exchange, by the film's calculated ε∞, and HISS is a double range-separated hybrid. An even number of electrons was relaxed without spin, and then tested for a lower magnetic state in r²SCAN, but not in the hybrids. \"HSE06, relaxed\" is no single point, but has each structure converged again in HSE06. At each charge DFT relaxed starting structures about the site. Where a first round of those gave a form of the wanted sort, with an even number of electrons, a learned potential proposed more. The lowest form of that sort was taken, which needn't be the lowest in the cell. Where hops were searched, it then settled, step by step, into any lower minimum that it reaches with its charge kept, either over less than 0.2 eV or, if that minimum is no hop away, by a way no higher than its lowest hop. The film wasn't annealed about it. No atom comes or goes, and charge 0 is the perfect film. At +2 two O are bonded, as a peroxide. The first starts lay within about 3.5 Å of the chosen O, and were followed wherever they relaxed to. At +1 one hole is trapped, within 4.2 Å of the chosen O, and may lie on other atoms. A single hole counts as trapped if two atoms have at least 0.45 of its spin in r²SCAN, by Hirshfeld's moments. r²SCAN tends to spread a hole, and to distort the film too little about it. It may find none where a hybrid would, and the hybrids' single points may bind one too weakly. That, or a missed form, would make the correlation energy U too low. So a hole was also relaxed in HSE06 directly, with the metals pushed back from one O near the defect, and the spin set there. It began from r²SCAN's lowest minimum, or from the form with no hole, and r²SCAN's starts may include its result. In \"HSE06, relaxed\", levels and comparisons between sites take the lower of the two forms, unless that hole went over 4.2 Å away. Where it's over 0.1 eV the lower, those comparisons leave out the other methods' values that involve this charge, as a film's means always do. They leave out those values in every method where HSE06's hole didn't stay at the defect, and r²SCAN's lies over 0.2 eV above one that spread or went elsewhere. A formation energy has the Fermi level at the same method's conduction edge and has Kumagai and Oba's correction for a charge's images. A level (q/q′) is the Fermi level at which those charges' lowest forms tie. Unless they say otherwise, levels are counted from the same method's conduction edge in the perfect cell, with its atoms at rest, so a positive one is in the band. The valence edge is that cell's highest filled level, and a level under it means that the holes would rather be in the band. Two charges' forms may lie at different places, and what is calculated from both then includes the energy of that move. The edges are from a 2×2×2 mesh through Γ. Electrons that spread over more than a quarter of the atoms are the band's, and give no value. Atoms' charges and spins, lengths and harmonic wavenumbers are r²SCAN's, the last with all but the defect's own atoms held. A free energy adds the ideal gases, those atoms' modes and an O₂'s spin states, less the chosen O's three modes for each O of the film that those atoms include or replace, and no other change in the film's vibrations or edges. To see whether the glass itself had relaxed, each of r²SCAN's forms was undone and relaxed, which can miss a gain. A form one hop away wasn't, and may include one. It's the end of a hop that was recorded, and others may end lower. In, Ga and Zn count as bonded to O, F or N within 2.65, 2.35 and 2.5 Å, and to Cl within 0.35 more. Two anions are bonded within 2.1 Å, or 2.3 with Cl. A metal's count of O leaves out an added O₂. Its bond to O is broken or made if it passes that length by 0.15 Å on both sides. Coordinates are in Å from the middle of the defect's anions, or from the O that has most of a lone hole, as are a form's distances to the chosen site and to other forms. The film's change leaves out any atom that is added or taken out, with its bonds.", "film's_making": "The film is modelled by 7 cubic, periodic and stoichiometric cells of 161 atoms, with no surface and no hydrogen of their own. A learned potential cooled each from a melt, at 10 K/ps from 1,900 to 700 K, at no pressure. 1 more of this film's cells was dropped for beginning to crystallise. r²SCAN relaxed the cells to zero pressure, though a cube keeps a shear stress of about 1 GPa, and aged them: it put a vacancy (neutral, and +2) or a proton at each O, or a hydride beside each metal atom, relaxed, undid that and relaxed again, and kept any form that was over 0.04 eV lower with no O–O or metal–metal bond. A wider search can still find lower ones. A sputtered or ALD film isn't made so, and its structure may differ.", "known_errors": "At 30 sites of ten such defects in three compositions, r²SCAN's search was repeated with up to twice the starts and other random shakes. Of their 55 forms, 51 kept their energy within 0.05 eV. The other four differed by 0.3 to 0.5 eV (20 to 35% of r²SCAN's mean gap), two each way, so a search can miss a lower form. In cells four times as large, relaxed again in r²SCAN at the lower cutoff and with no new search, 55 formation energies moved by 0.13 eV, and 39 levels by 0.12 (root mean squares; both about 9% of that gap). Those of charged added O, of two holes and of two trapped electrons moved by up to 0.5. One lone hole spread further there. At the same structures, 16 r²SCAN levels differed in VASP by 0.04 eV, and 47 formation energies by 0.08 (root mean squares; 3 and 6% of that gap). From each method's conduction edge, 27 two-electron levels of added O, and of N, F or Cl in an O's place, lay on average 0.60 eV higher in r²SCAN than in the RPA with G₀W₀'s edge, and 0.42 higher in HSE06 (20 and 14% of G₀W₀'s gap). DD-PBE0's and HISS's differed from the RPA's by 2 and 4% of it (root mean squares).", "lab_check": "No energy or level of this defect in an amorphous film was compared with a measurement, so those and their trends with composition are unchecked. We found no sound measured energy of a peroxide of In, Ga or Zn. In crystals, the enthalpies of making Li₂O₂, SrO₂ and BaO₂ from their metals' oxides and O₂ were compared with measured ones, at 298 K and with r²SCAN's harmonic modes. HSE06's were too high by 0.29 eV for each added O (a root mean square; 49% of their size), which misses our bar of 0.2 eV, DD-PBE0's by 49%, HISS's by 41% and r²SCAN's by 27%. HSE06's changes between metals were off by 17% of the measured changes, within our bar of 50%. In crystalline β-Ga₂O₃ a spin resonance is put down to a hole that traps itself on one O, though that is disputed. r²SCAN's search found none there, which is a miss. HSE06's direct relaxation was added after that, and so doesn't count, but traps one, with its level 0.14 eV (3% of the gap) over the valence edge. HSE06's gap of amorphous InGaZnO₄ is 21% under measured ones, and DD-PBE0's and HISS's are 8 to 9% over.", "cell": {"atoms": "In28 Ga14 Zn28 O91", "side_Å": 12.69, "film's_density_g/cm³": 6.03}, "site": "cell 7, site 144, an O that was chosen for having the largest share of its cell's highest filled level in r²SCAN, though its defect then led to a lower form of the cell", "that_O_in_the_perfect_film": {"its_metals_(and_how_many_O_each_has)": "Zn at 1.91 Å (4 O), Zn at 1.95 Å (4 O), In at 2.04 Å (5 O), Zn at 2.22 Å (4 O)", "Bader_charge_e": -1.28, "electron's_potential_energy_over_the_mean_at_O_eV": 0.08, "atoms_within_3.5_Å_of_it_xyz": "O 0.00 0.00 0.00; Zn -0.83 1.72 -0.08; Zn -0.80 -1.22 1.30; In 1.76 -0.06 -1.02; Zn -0.72 -1.34 -1.62; O 1.03 -2.00 -1.52; O -1.95 -1.96 -0.28; O -2.65 1.31 0.61; O -0.81 2.25 -1.91; Zn -3.13 -0.43 0.07; O -0.43 2.73 1.55; O 2.59 1.87 0.21; O -1.56 -0.29 2.84; O 0.25 -2.67 1.94"}, "cell's_gap_eV": {"r²SCAN": 1.28, "HSE06": 2.39, "DD-PBE0": 3.23, "HISS": 3.32, "HSE06, relaxed": 2.46}, "calculated_static_permittivity_in_the_correction": 13.2, "charges": [{"charge": "+2", "starting_structures": "47, of which 7 shared their charge with a band, or had no bond to hold it", "it_is": "a peroxide ion", "bonds": ["O–O at 1.482 Å"], "its_anions": [{"atom": "O", "its_metals_(and_how_many_O_each_has)": "In at 2.17 Å (5 O), Ga at 2.23 Å (5 O), In at 2.37 Å (5 O)", "Bader_charge_e": -0.73}, {"atom": "O", "its_metals_(and_how_many_O_each_has)": "Zn at 1.97 Å (4 O), Zn at 2.08 Å (4 O)", "Bader_charge_e": -0.69}], "from_the_chosen_site_Å": 2.2, "film's_change": {"furthest_move": "O by 1.54 Å", "move_over_0.5_Å": "7 O, 3 Zn and 1 In", "bonds_broken": "3 In–O and 4 Zn–O", "bonds_made": "4 In–O, 1 Ga–O and 5 Zn–O"}, "atoms_within_3.5_Å_xyz": "O -0.35 0.09 0.65; O 0.35 -0.09 -0.65; Zn -0.03 -1.91 -1.28; Zn -0.31 1.37 -1.98; In -1.91 1.59 0.71; Ga -0.07 -1.49 2.20; In 1.07 1.45 1.96; O 1.55 -0.52 2.22; O -2.16 1.16 -1.42; O 0.13 2.76 -0.78; O 0.87 -2.80 0.09; O -1.40 -2.59 1.51; Zn -2.57 -0.56 -2.04; O -0.80 2.24 2.39", "its_own_atoms'_wavenumbers_cm⁻¹": [864, 508, 447, 303, 259, 186], "formation_energy_eV": {"r²SCAN": 2.73, "HSE06": 3.22, "DD-PBE0": 3.98, "HISS": 4.4, "HSE06, relaxed": 3.28}, "of_which_the_images'_correction_in_r²SCAN_eV": 0.41}, {"charge": "+1", "starting_structures": "12, of which 1 spread the hole over many atoms", "atoms_with_at_least_0.1_of_the_hole's_spin": [{"atom": "O", "its_metals_(and_how_many_O_each_has)": "Zn at 1.90 Å (4 O), In at 2.13 Å (6 O), In at 2.29 Å (5 O)", "Bader_charge_e": -1.0, "spin": 0.48}, {"atom": "O", "its_metals_(and_how_many_O_each_has)": "Zn at 1.94 Å (4 O), Zn at 1.95 Å (4 O), In at 2.12 Å (6 O), In at 2.24 Å (5 O)", "Bader_charge_e": -1.21, "spin": 0.14, "from_the_first_Å": 2.65}], "from_the_chosen_site_Å": 2.67, "film's_change": {"furthest_move": "O by 0.18 Å"}, "atoms_within_3.5_Å_xyz": "O 0.00 0.00 0.00; Zn -1.71 0.76 -0.31; In -0.09 -2.03 -0.64; In 0.80 2.11 0.41; O -1.05 2.02 1.25; O 1.72 -1.34 -1.51; O 2.67 1.33 0.10; O -2.94 0.10 1.03; O -1.06 -1.39 -2.72; Zn -1.84 0.83 2.64; O -2.09 -2.54 -0.55; Zn 1.46 -0.16 -3.05; O -0.78 -0.63 3.24; Zn 3.27 -0.40 -0.83; O -2.49 1.20 -1.99; O 2.27 -1.14 2.34", "formation_energy_eV": {"r²SCAN": 1.39, "HSE06": 1.93, "DD-PBE0": 2.32, "HISS": 2.45, "HSE06, relaxed": 1.86}, "of_which_the_images'_correction_in_r²SCAN_eV": 0.12, "the_hole_as_it_relaxed_in_HSE06_directly,_with_that_method's_lengths_and_spins": {"atoms_with_at_least_0.1_of_the_hole's_spin": [{"atom": "O", "its_metals_(and_how_many_O_each_has)": "Zn at 1.95 Å (4 O), In at 2.17 Å (6 O), In at 2.44 Å (5 O)", "spin": 0.79}], "from_the_chosen_site_Å": 2.71, "from_the_other_charges'_forms_Å": {"+2": 4.4}, "film's_change": {"furthest_move": "In by 0.26 Å"}, "formation_energy_eV": {"HSE06, relaxed": 1.86}}}], "between_the_charges'_forms_in_r²SCAN_Å": {"+2 and +1": 4.4}, "levels_from_the_conduction_edge_eV": {"(+2/0)": {"r²SCAN": -1.36, "HSE06": -1.61, "DD-PBE0": -1.99, "HISS": -2.2, "HSE06, relaxed": -1.64}, "(+2/+1)": {"r²SCAN": -1.34, "HSE06": -1.28, "DD-PBE0": -1.66, "HISS": -1.95, "HSE06, relaxed": -1.42}, "(+1/0)": {"r²SCAN": -1.39, "HSE06": -1.93, "DD-PBE0": -2.32, "HISS": -2.45, "HSE06, relaxed": -1.86}}, "those_levels_over_the_valence_edge_eV": {"(+2/0)": {"r²SCAN": -0.09, "HSE06": 0.78, "DD-PBE0": 1.24, "HISS": 1.12, "HSE06, relaxed": 0.82}, "(+2/+1)": {"r²SCAN": -0.06, "HSE06": 1.1, "DD-PBE0": 1.56, "HISS": 1.37, "HSE06, relaxed": 1.04}, "(+1/0)": {"r²SCAN": -0.11, "HSE06": 0.45, "DD-PBE0": 0.91, "HISS": 0.87, "HSE06, relaxed": 0.6}}, "correlation_energy_U,_the_second_electron's_level_less_the_first's_eV": {"r²SCAN": -0.05, "HSE06": -0.65, "DD-PBE0": -0.66, "HISS": -0.5, "HSE06, relaxed": -0.44}, "notes": ["Adding this defect and undoing it lowered the cell by 0.10 eV in r²SCAN, so the search began again from the lower cell, in which the chosen O may have moved, and all values are counted from that.", "At charge +2, a lower form was kept from the search before that. Its film's change may include the difference between the two cells.", "In r²SCAN the level (+2/0) is under the valence edge, so that charge's holes would rather be in the band.", "In r²SCAN the level (+2/+1) is under the valence edge, so that charge's holes would rather be in the band.", "In r²SCAN the level (+1/0) is under the valence edge, so that charge's holes would rather be in the band."], "note_on_the_runs": "A run of rough relaxations has up to four, with the time of all and the steps of the longest.", "run_times": ["rough r²SCAN relaxations of a search, in our DFT code, 53 runs (161 atoms): 68 to 2,644 s each on 4 vCPUs (AMD EPYC, Intel Xeon).", "relaxations with a learned potential, and not DFT, 2 runs (161 atoms): 6 s each on one shared H100.", "r²SCAN relaxation and single point, in our DFT code, 3 runs (161 atoms): 142 to 498 s each on 8 vCPUs (AMD EPYC, Intel Xeon).", "single points in HSE06, DD-PBE0, HISS, with the search for lower states, in our DFT code, 3 runs (161 atoms): 40 to 132 s each on one H100.", "HSE06 relaxation and single point, in our DFT code, 4 runs (161 atoms): 22 to 62 s each on one H100.", "r²SCAN force constants by finite differences, in our DFT code, 2 runs (161 atoms): 152 to 701 s each on 8 vCPUs (AMD EPYC, Intel Xeon).", "r²SCAN relaxation and single point, in our DFT code (161 atoms): 20 s on one H200.", "rough r²SCAN relaxations of a search, in our DFT code (161 atoms): 15 s on one H100.", "single points in r²SCAN, HSE06, DD-PBE0, HISS, with the search for lower states, in our DFT code (161 atoms): 142 s on one H100.", "single points in HSE06, with the search for lower states, in our DFT code (161 atoms): 44 s on one H100."]}